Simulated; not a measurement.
{"formula": "MgInCrO4", "space_group": "P4_122", "property": "electric field gradients and quadrupole couplings", "method": {"name": "r²SCAN+U (U = 1 eV on Cr)", "program": "dft", "known_error": "In our tests on 74 crystals, none a known magnet or with a U, 83 quadrupole couplings lay typically 10% from the measured ones, but small ones can be far off, and in four salts with nearly degenerate d orbitals Fe's Mössbauer splittings were mostly 1.6 to 3 times too large."}, "notes": ["The gradients are for atoms at rest. Vzz is the tensor's principal value of largest size. A coupling is the size of eQVzz/h, for the isotope's tabulated quadrupole moment Q (Stone, IAEA, INDC(NDS)-0833, 2021). A site's number counts its element's sites in the structure's order.", "Spin–orbit coupling is left out, which can move the gradients at and beside In. In our tests it moved some heavy elements' by next to nothing, and Bi's in Bi₂Se₃ by over half.", "The gradients are those of the magnetic state, whose order, uneven filling of the orbitals or slight distortion can give a site a gradient or an asymmetry that the structure's symmetry forbids. Where it makes a site's atoms differ, the largest is given. An NQR line leaves out the hyperfine field of that order, which would split it.", "The remaining notes are on the crystal's structure and ground state.", "In our tests on oxides, the gap in r²SCAN with a U missed measured ones by 0.5 eV on average, and was about as often too wide as too narrow.", "r²SCAN+U can choose the wrong magnetic order, or give one to a crystal that really has none."], "caution": "Some of these results are doubtful; see the notes after them.", "values": {"sites": {"Mg": {"Vzz_1e21_V_per_m2": -0.64, "asymmetry": 0.44, "isotope": "25Mg", "quadrupole_coupling_size_MHz": 3.08, "highest_NQR_line_MHz": 0.893}, "In": {"Vzz_1e21_V_per_m2": -3.17, "asymmetry": 0.94, "Vzz_axis": "at 35° to its shortest bond (to O)", "isotope": "115In", "quadrupole_coupling_size_MHz": 59.2, "highest_NQR_line_MHz": 9.12}, "Cr": {"Vzz_1e21_V_per_m2": -0.86, "asymmetry": 0.81, "isotope": "53Cr", "quadrupole_coupling_size_MHz": 3.13, "highest_NQR_line_MHz": 1.73}, "O1": {"Vzz_1e21_V_per_m2": 6.31, "asymmetry": 0.52, "isotope": "17O", "quadrupole_coupling_size_MHz": 3.9, "highest_NQR_line_MHz": 1.12}, "O2": {"Vzz_1e21_V_per_m2": 4.88, "asymmetry": 0.96, "isotope": "17O", "quadrupole_coupling_size_MHz": 3.02, "highest_NQR_line_MHz": 0.804}}}, "structure": {"cell": {"a": 6.083, "c": 8.568}, "sites": [["Mg", "4a", 0, 0.2488, 0], ["In", "4c", 0.2505, 0.2505, 0.375], ["Cr", "4b", 0.5, 0.2495, 0], ["O", "8d", 0.0292, 0.259, 0.7579], ["O", "8d", 0.2583, 0.4753, 0.983]], "relaxed_in": "r²SCAN+U (U = 1 eV on Cr)", "starting_structure": "a calculated one from the Open Quantum Materials Database"}, "ground_state": {"method": "r²SCAN+U", "program": "dft", "energy_above_hull_meV_per_atom": 24, "magnetic_order": "antiferromagnetic"}, "notes_on_the_results": {"notes": ["By Löwdin's projections, In's p orbital along the axis of Vzz holds 0.41 electrons, and the two across it 0.41 each on average. These counts move charge from anions to cations, so they compare only between sites with like neighbours, and to about 0.03 electron. In our tests an imbalance of under 0.2 electron followed the gradient poorly.", "Where the asymmetry is near 1, Vzz's sign and axis say little."]}, "run_times": {"this_property": ["r²SCAN+U single point with electric field gradients (56 atoms, 54 k-points, spin-polarised): 74 s on 16 vCPUs (AMD EPYC).", "r²SCAN+U single point (56 atoms, 54 k-points, spin-polarised): 75 s on 16 vCPUs (AMD EPYC).", "Together these used 40 vCPU-minutes."]}}